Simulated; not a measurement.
{"formula": "Cs2Rb4Zn2O5", "space_group": "C2/m", "property": "spin–orbit splittings at the band edges", "method": {"name": "r²SCAN with spin–orbit coupling", "program": "dft", "known_error": "In our tests on 11 semiconductors with no atom heavier than tellurium, r²SCAN's split-off energies were typically 5% under the measured ones (in Carrier and Wei, arXiv:cond-mat/0403409), while its gaps are usually too narrow, and its spin splittings have had only one test against measurement (Sakano et al., arXiv:1205.3005)."}, "notes": ["The bands, and so the gap, were made self-consistent with spin–orbit coupling, with no atom moved.", "The crystal has an inversion, which with time reversal keeps every level twofold, so no band's spins are split.", "Coordinates of k are in the reciprocal axes of the conventional cell.", "The remaining notes are on the crystal's structure and ground state.", "The gap of an oxide of Zn, Cd, In or tetravalent Sn in r²SCAN is often half the real one."], "structure": {"cell": {"a": 7.1, "b": 12.056, "c": 6.986, "beta": 91.29}, "sites": [["Cs", "4i", 0.3386, 0, 0.6986], ["Rb", "4g", 0, 0.232, 0], ["Rb", "4h", 0, 0.2206, 0.5], ["Zn", "4i", 0.2007, 0, 0.1897], ["O", "2a", 0, 0, 0], ["O", "8j", 0.2025, 0.3632, 0.7279]], "relaxed_in": "r²SCAN", "starting_structure": "a calculated one from the Open Quantum Materials Database"}, "values": {"r²SCAN_gap_without_the_coupling_eV": 2.07, "r²SCAN_gap_with_the_coupling_eV": 2.07, "valence_top_at": "near k = (0.67, 0, 0.12)", "conduction_bottom_at": "Γ", "valence_spin_splitting_meV": 0, "valence_spin_splitting_coefficient_α_eV_Å": 0, "conduction_spin_splitting_meV": 0, "conduction_spin_splitting_coefficient_α_eV_Å": 0}, "ground_state": {"method": "r²SCAN", "program": "dft", "energy_above_hull_meV_per_atom": 0, "magnetic_order": "none"}, "notes_on_the_results": {"notes": ["Without the coupling, neither edge is a threefold level that lies clear of the other bands, so no split-off energy is given.", "The remaining notes are on the crystal's structure and ground state.", "The crystal's relaxation began in space group Cm with 13 atoms in the primitive cell, and ended within 0.03 Å of the higher symmetry of space group C2/m."]}, "run_times": {"this_property": ["r²SCAN+SOC single point with band energies (13 atoms, 32 k-points, with a search for the band edges over many further k-points): 46 s on 16 vCPUs (Intel Xeon)."]}}